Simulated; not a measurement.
{"series": "A molecule breaks one of a surface atom's bonds (the etchant: HF; the proton's relay: H₂O; the surface: amorphous Si₃N₄ with 4.3 F and 4.3 NH per nm²; the site: 2; the atom's end groups at first: F; the kind of bond: one to the solid; the earlier steps' gas: HF)", "what_changes": "the number of earlier steps on that atom, and where an atom has unlike bonds the one that breaks", "about": "These values are gathered from the members' own records, and the series may have further members that aren't given here. A pair of members is compared in the methods that have both. The methods disagree on it if two put it in opposite orders, each by more than any stated margin, and it's otherwise too close to tell if one is within that margin. Signs are counted likewise. A percentage is null where the mean size is within the margin. Agreement between methods doesn't show that they're right.", "quantities": [{"quantity": "the adsorption energy, in eV", "methods_and_checks": ["Plane-wave PAW DFT on slabs in VASP 6.6.1, with no zero-point terms. A learned potential proposed the structures, r²SCAN+rVV10 converged them, and any other method is a single point on those. Where 17 saddles from the same search were set against experiments, mostly for small molecules on silicon and metals, r²SCAN+rVV10's energy from the gas was off by 0.38 eV on average (70% of their mean size), and too low in 16. Against seven measured activation energies of eliminations from silanes, halodisilanes and germanes in the gas, r²SCAN+rVV10 with zero-point terms was off by 0.18 eV on average (8%), and missed our mark on the changes between like reactions (0.28 eV off, or about 100% of their mean size). On those molecules ωB97M-V (7%) and CCSD(T) (5%) met our marks. The highest step of one atom's removal didn't predict the measured activation energies of eight whole etches of Si and SiO₂, and missed our mark. Three of those, all by halogens or their atoms, had a stage for which no path to a stable product was found, and the other five were off by 0.8 eV on average (about 80%). These checks, and any counts of repeated searches, are from calculations in our DFT code, another code. The quickest 26 of 28 steps that were searched afresh in both codes had the same sort of outcome, though in one a search found only a part of the path. Their r²SCAN+rVV10 barriers and other energies differed by a mean 0.018 eV (under 2%), and by at most 0.05 eV but for two reaction energies (0.13 and 0.28 eV), whose searches probably found different products. The other 2 weren't compared. RPBE has no dispersion term, so can put a state that dispersion binds, as it does a large adsorbed molecule, far too high. The methods' agreement is therefore also counted without it."], "members": [{"member": "0, (*N)₂(*NH)SiF, bond to *N (a back bond)", "note": "Its own record lists a doubt. In its product one of the surface's halogens bridges two atoms.", "r²SCAN+rVV10": -1.34, "HSE06-D3(BJ)": -1.27, "rev-vdW-DF2": -1.26, "RPBE": -0.7}, {"member": "0, (*N)₂(*NH)SiF, bond to *NH (a back bond)", "note": "Its own record lists a doubt. The bond may stay as a dative one, so this is an addition across it.", "r²SCAN+rVV10": -1.34, "HSE06-D3(BJ)": -1.27, "rev-vdW-DF2": -1.26, "RPBE": -0.7}], "agreement": {"margin": 0.03, "all methods but RPBE": {"on_each_member's_sign": {"agree": 2, "disagree": 0}, "on_each_pair's_order": {"agree": 0, "disagree": 0, "too_close_to_tell": 1}}, "all methods": {"on_each_member's_sign": {"agree": 2, "disagree": 0}, "on_each_pair's_order": {"agree": 0, "disagree": 0, "too_close_to_tell": 1}}, "HSE06-D3(BJ) against r²SCAN+rVV10": {"on_each_member's_sign": {"agree": 2, "disagree": 0}, "on_each_pair's_order": {"agree": 0, "disagree": 0, "too_close_to_tell": 1}, "mean_difference": 0.07, "mean_absolute_difference_as_percent_of_the_mean_size": 5.2, "mean_absolute_difference_in_changes_between_members_as_percent_of_their_mean_size": null}, "rev-vdW-DF2 against r²SCAN+rVV10": {"on_each_member's_sign": {"agree": 2, "disagree": 0}, "on_each_pair's_order": {"agree": 0, "disagree": 0, "too_close_to_tell": 1}, "mean_difference": 0.08, "mean_absolute_difference_as_percent_of_the_mean_size": 6.0, "mean_absolute_difference_in_changes_between_members_as_percent_of_their_mean_size": null}, "RPBE against r²SCAN+rVV10": {"on_each_member's_sign": {"agree": 2, "disagree": 0}, "on_each_pair's_order": {"agree": 0, "disagree": 0, "too_close_to_tell": 1}, "mean_difference": 0.64, "mean_absolute_difference_as_percent_of_the_mean_size": 47.8, "mean_absolute_difference_in_changes_between_members_as_percent_of_their_mean_size": null}}}]}